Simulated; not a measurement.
{"formula": "Ba6Sn2NF", "space_group": "Fm-3m", "property": "surface energy and work function", "of": {"face": "(1 1 1)", "terminations": ["F, with Ba3Sn at 1.62 Å beneath it as cut", "Ba3Sn, with N at 1.55 Å beneath it as cut"]}, "method": {"name": "r²SCAN+rVV10 on a slab", "program": "dft", "known_error": "In our r²SCAN tests, work functions were 0.2 eV too low on average and up to 0.7 (37 faces of 16 crystals), and five elements' mean surface energies within 21% of measurement; compounds' are untested."}, "notes": ["The surface stress is rough: in our test on one face of a metal, it went from 0.8 to 1.9 N/m with the mesh and the thickness.", "The cut breaks 11.5 Ba–Sn (3.89 Å) and 5.7 Ba–F (2.83 Å) bonds per nm², for the two new faces together.", "The slab's two sides differ, so its energy and stress are their means, and any pair of numbers is in the order of the terminations.", "The slab is bare and stoichiometric. A learned potential (PET-OMat) chose its cut and starting positions, from which r²SCAN+rVV10 relaxed it, with its middle held. A reconstruction may have been missed, and no other thickness was tried.", "The values leave out spin–orbit coupling."], "caution": "The crystal's structure or ground state is in some doubt; see the notes after the results.", "values": {"mean_surface_energy_J_per_m2": 0.65, "work_function_eV": [2.73, 2.31], "mean_tensile_surface_stress_averaged_over_directions_N_per_m": 0.2, "outer_atoms_move_out_from_slab_middle_A": [{"F": -0.4}, {"Ba": -0.04, "Sn": -0.28}]}, "structure": {"cell": {"a": 10.99}, "sites": [["Ba", "24e", 0.2427, 0, 0], ["Sn", "8c", 0.25, 0.25, 0.25], ["N", "4a", 0, 0, 0], ["F", "4b", 0.5, 0.5, 0.5]], "relaxed_in": "r²SCAN+rVV10", "starting_structure": "a calculated one from the Alexandria database", "slab": {"atoms": 20, "thickness_A": 12.7, "surface_cell": {"a": 7.77, "b": 7.77, "gamma": 120.0}}}, "ground_state": {"method": "r²SCAN+rVV10", "program": "dft", "energy_above_hull_meV_per_atom": 0, "magnetic_order": "none"}, "notes_on_the_results": {"notes": ["Another cut of this face gives 0.62 J/m².", "The remaining notes are on the crystal's structure and ground state.", "The ground state's bands, in r²SCAN+rVV10, touch or overlap only slightly, and that functional can close a real gap."]}, "run_times": {"this_property": ["The learned potential PET-OMat, first guess at the structure, which DFT may not use (10 atoms): 9 s on 4 vCPUs (AMD EPYC).", "The learned potential PET-OMat, screening and relaxations of candidate slabs, 3 runs (at most 112 atoms): from 78 s (1 face) to 3.9 min (8 faces) on 16 vCPUs (AMD EPYC), summing to 7.2 min.", "r²SCAN+rVV10 relaxation in a fixed cell, 4 runs (cell with vacuum, 5 steps): from 11 s (20 atoms, 25 k-points) to 75 s (40 atoms, 15 k-points) on 16 vCPUs, summing to 3.0 min.", "r²SCAN+rVV10 single point, 5 runs: from 24 s (20 atoms, 49 k-points, cell with vacuum) to 2.0 min (20 atoms, 385 k-points) on 16 vCPUs (Intel Xeon), summing to 5.7 min.", "r²SCAN+rVV10 single point, 3 runs (10 atoms): from 47 s (539 k-points) to 3.2 min (595 k-points) on 4 vCPUs (Intel Xeon), summing to 5.8 min.", "r²SCAN+rVV10 single point with band energies (40 atoms, 35 k-points, bands at 14 k-points, cell with vacuum): 2.4 min on 16 vCPUs (Intel Xeon).", "Together these used 5.3 vCPU-hours.", "These runs were for 4 cuts of its faces together."]}}